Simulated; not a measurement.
{"formula": "Ba2SrGa2", "space_group": "P-3m1", "property": "relaxed structure and formation energy", "method": {"name": "r²SCAN", "program": "dft", "known_error": "On alloys and other crystals with few anions or none in our tests, it missed measured formation enthalpies by 0.05 eV per atom and volumes by 1.5% on average. Its competing phases and elements may have used any of our builds. Put on one zero, their energies agreed within 0.13 meV per atom in nine of ten, but about one magnetic run in fifty ended in another state."}, "notes": ["A learned potential took the relaxation's first steps, and DFT finished it. No distortion of lower symmetry was looked for, except any that an order of spins or orbitals brings, so the crystal may be unstable against one.", "The hull is built from a list of measured and predicted phases of these elements, in the same method. Most of those were relaxed by a learned potential and then loosely by DFT, which in a few left the potential's cell as it was.", "The states at the Fermi level are averaged over about 0.1 eV.", "The formation energy is relative to bcc Ba, fcc Sr (ferromagnetic in r²SCAN, unlike the real metal; the moments lower that metal by about 8 meV per Sr atom) and α-Ga.", "Our list of phases has no other structure of this formula, so none was compared."], "caution": "Some of these results are doubtful; see the notes after them.", "values": {"formation_energy_eV_per_atom": -0.32, "energy_above_hull_meV_per_atom": 89, "cohesive_energy_eV_per_atom": 2.63, "band_gap_eV": 0.0, "states_at_fermi_level_per_eV_per_atom": 0.27, "unenhanced_sommerfeld_coefficient_mJ_per_K2_per_mol_of_atoms": 0.63, "density_g_per_cm3": 4.33, "volume_Å3_per_atom": 38.5, "magnetic_order": "antiferromagnetic", "kind_of_order_is_decided_in_this_method": false, "net_moment_μB_per_formula_unit": 0.0, "dimensions_of_bonding": 3, "is_polar": false, "nearest_neighbours_Å": {"Sr–Ga": 3.35, "Ba–Ga": 3.41}, "neighbours": {"Ba": "5 Ga (1 at 3.41, 3 at 3.48 and 1 at 3.86 Å), 3 Sr at 3.99 Å and 3 Ba at 4.04 Å", "Sr": "6 Ga at 3.35 Å and 6 Ba at 3.99 Å", "Ga": "3 Sr at 3.35 Å, 5 Ba (1 at 3.41, 3 at 3.48 and 1 at 3.86 Å) and 3 Ga at 3.78 Å"}, "lowest_mixture_of_other_formulas": [{"formula": "Ba8Ga7", "space_group": "P2_13", "share_of_atoms": 0.518, "formation_energy_eV_per_atom": -0.468, "structure_is_from": "the Materials Project"}, {"formula": "Sr8Ga7", "space_group": "P2_13", "share_of_atoms": 0.339, "formation_energy_eV_per_atom": -0.481, "structure_is_from": "the Materials Project"}, {"formula": "Ba13Sr2", "space_group": "P-1", "share_of_atoms": 0.143, "formation_energy_eV_per_atom": -0.022, "structure_is_from": "Alexandria"}], "energy_above_that_mixture_meV_per_atom": 89}, "structure": {"cell": {"a": 5.529, "c": 7.271}, "sites": [["Ba", "2d", "1/3", "2/3", 0.3302], ["Sr", "1a", 0, 0, 0], ["Ga", "2d", "1/3", "2/3", 0.8613]], "relaxed_in": "r²SCAN", "before_relaxation": {"source": "a calculated one from the Alexandria database", "space_group": "P-3m1", "cell": {"a": 5.581, "c": 7.25}, "sites": [["Ba", "2d", "1/3", "2/3", 0.3288], ["Sr", "1a", 0, 0, 0], ["Ga", "2d", "1/3", "2/3", 0.8598]]}}, "notes_on_the_results": {"notes": ["The magnetic order is undecided, since the lowest states are too close to rank with confidence. Only some starts reach its moments, and DFT often gives such a metal moments that the real one lacks, so this one's may not be real.", "It has no gap, as the valence and conduction bands overlap, by at least 0.21 eV."]}, "run_times": {"relaxation_and_ground_state": ["The learned potential PET-MAD, first guess at the structure, which DFT may not use (5 atoms): 8 s on 4 vCPUs (AMD EPYC).", "r²SCAN single point, 8 runs: from 7 s (5 atoms, 4×4×4 k-mesh, spin-polarised) to 27 s (10 atoms, 144 k-points, spin-polarised, light settings) on 4 vCPUs (Intel Xeon), summing to 2.1 min.", "r²SCAN single point, 4 runs (10 atoms, spin-polarised, light settings): from 8 s (120 k-points) to 26 s (144 k-points) on 16 vCPUs, summing to 69 s.", "r²SCAN relaxation (5 atoms, 288 k-points, 5 steps): 13 s on 4 vCPUs (Intel Xeon).", "r²SCAN relaxation, 3 runs (5 atoms, 486 k-points): from 8 s (4 steps) to 33 s (spin-polarised, 5 steps) on 16 vCPUs (Intel Xeon), summing to 66 s.", "r²SCAN single point with band energies, 2 runs (5 atoms, 486 k-points, spin-polarised): 25 s (bands at 131 k-points) and 52 s (bands at 441 k-points) on 16 vCPUs (Intel Xeon).", "r²SCAN single point with band energies, 2 runs (5 atoms, 486 k-points, spin-polarised): 55 s (bands at 29 k-points) and 64 s (bands at 6 k-points) on 4 vCPUs (Intel Xeon).", "Together these used 74 vCPU-minutes."]}}